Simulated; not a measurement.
{"title": "Cl₂ breaking the last Ge–Ge back bond of (*Ge)GeBr₃, on Ge(100)-(2×1), with one Br on each dimer atom (after 2 Br₂)", "sort": "cleavage of the last back bond", "process": "chemical etching, by neutral molecules or atoms in a vacuum, with no ions, light or solvent", "equation": "(*Ge)GeBr₃ + Cl₂(g) → *GeCl + GeBr₃Cl(g)", "notation": "A star marks an atom that is bound to the rest of the solid, a dot a dangling bond, and (g) one molecule or atom in the gas.", "surface": "Ge(100)-(2×1), with one Br on each dimer atom. It was made from the H-ended face, with Br in place of each H. The surface had already been through (*Ge)₂(*GeBr)GeBr + Br₂(g) → (*Ge)₂GeBr₂ + *GeBr₂. Then came (*Ge)₂GeBr₂ + Br₂(g) → (*Ge)GeBr₃ + *GeBr. Each earlier step gave the lowest such product that a search found, whatever its barrier. Br82 also leans on Ge49, at 2.8 Å, which the site's formula leaves out.", "molecules": ["Cl₂, chlorine"], "series": [{"series": "A molecule breaks one of a surface atom's bonds (the proton's relay: none; the surface: Ge(100)-(2×1), with one Br on each dimer atom; the site: 1; the bond: to *Ge (a back bond); the atom's end groups: Br₃; the atom's bonds to the solid: 1; the earlier steps: 2 × Br₂)", "what_changes": "the etchant", "here": "Cl₂"}, {"series": "A molecule breaks one of a surface atom's bonds (the etchant: Cl₂; the proton's relay: none; the atom's end groups: Br₃; the atom's bonds to the solid: 1; the earlier steps: 2 × Br₂; the kind of bond: one to the solid)", "what_changes": "the surface and its site", "here": "Ge(100)-(2×1), with one Br on each dimer atom; site 1; (*Ge)GeBr₃; bond to *Ge (a back bond)"}, {"series": "A molecule breaks one of a surface atom's bonds (the etchant: Cl₂; the proton's relay: none; the surface: Ge(100)-(2×1), with one Br on each dimer atom; the site: 1; the atom's end groups at first: Br; the kind of bond: one to the solid; the earlier steps' gas: Br₂)", "what_changes": "the number of earlier steps on that atom", "here": "2, (*Ge)GeBr₃, bond to *Ge (a back bond)"}], "method": {"slab": "The slab was cut from the bulk crystal, with 7 atomic layers and an H-capped back. The lowest 2 layers and their H are held. For this record DFT relaxed all but the 32 held atoms of the slab's 84 (Ge₅₆H₁₆Br₁₂), in a periodic cell of 11.31 by 11.31 Å at 90° (1.28 nm²) that is 25 Å high. The cell's sides and the held atoms' places were set beforehand, with our DFT code, another plane-wave PAW code.", "dft": "Plane-wave PAW DFT in VASP 6.6.1, with a cutoff of 500 eV, a 2×2 mesh of k-points shifted from Γ by 0.5 and 0.5 of a step, Gaussian smearing of 0.01 eV and a dipole correction. Each gas is one molecule in a box, at the same cutoff. The PAW datasets are VASP's Br_GW, Cl_h, Ge_GW, Ge_d and H_GW, whose projectors are applied in real space on slabs. Of an element's two, the one with the d shell as valence is for its atoms in the bonds that the search named, those that leave, those bound to N, O or F before the step, and a gas's. Structures were converged on r²SCAN+rVV10's own forces, to 0.045 eV/Å unless a doubt says otherwise, by our optimiser, in which a learned potential only chooses the next point. Each energy is then a single point from a fresh start, with its total moment held at a whole number. Where a closed shell on a slab had orbitals that polarise easily, or a narrow gap, a start with opposed moments was tried too, and a triplet if that won, if the gap was narrow or, in r²SCAN+rVV10, if one atom had filled and empty levels close together. A molecule with a small gap was tried at other total moments. Other methods began from r²SCAN+rVV10's moments, and on a slab kept an open shell's total. The lowest state is given, and that search can miss a lower one. The values in HSE06-D3(BJ), rev-vdW-DF2 and RPBE are such single points on r²SCAN+rVV10's structures, and not those methods' own minima or saddles. RPBE has no dispersion term, so can put a state that dispersion binds, as it does a large adsorbed molecule, far too high. Short launches in RPBE start each run, seed its spins, and print the charges of r²SCAN+rVV10's orbitals, which they then hold still. Their energies and forces, of which VASP can warn, aren't used. HSE06's exact exchange is on VASP's coarser grid (PRECFOCK = Fast), which by an estimate puts about 1% of such cases off by 0.02 to 0.05 eV, or over 10% of a small value.", "search": "Paths were searched with the potential PET-MAD (PET-MAD-S 1.6, learned from r²SCAN without spin), with D3(BJ) added. From 1 choice of reacting atoms it relaxed 80 poses with the bonds half made, tried to climb from 16 of them to saddles, and drove the bonds from 26 other starts, and found 0 paths. A path, or another reaction altogether, may exist. Beside those counts, a second search from 40 new starts, with another learned potential, offered DFT no further path. Paths that begin after some other reaction were refused. That was so for 7 of the first search's tries, so another reaction may come first. The lowest product was also sought by a second search, from new starts. A further try sought open lines along which to lead the etchant to the bond, but none looked promising in PET-MAD, so DFT followed none.", "zero_point_terms": "They are harmonic, from the vibrations of 12 atoms at and around the reacting bonds, with all the others held. DFT's are from central differences of 0.03 Å, which soften the turning of an X–H, so that a free H₂'s or HF's reads up to about 200i cm⁻¹. "}, "known_errors": ["Where 17 saddles from the same search were set against experiments, mostly for small molecules on silicon and metals, r²SCAN+rVV10's energy from the gas was off by 0.38 eV on average (70% of their mean size), and too low in 16. Against seven measured activation energies of eliminations from silanes, halodisilanes and germanes in the gas, r²SCAN+rVV10 with zero-point terms was off by 0.18 eV on average (8%), and missed our mark on the changes between like reactions (0.28 eV off, or about 100% of their mean size). On those molecules ωB97M-V (7%) and CCSD(T) (5%) met our marks. The highest step of one atom's removal didn't predict the measured activation energies of eight whole etches of Si and SiO₂, and missed our mark. Three of those, all by halogens or their atoms, had a stage for which no path to a stable product was found, and the other five were off by 0.8 eV on average (about 80%). These checks, and any counts of repeated searches, are from calculations in our DFT code, another code. The quickest 26 of 28 steps that were searched afresh in both codes had the same sort of outcome, though in one a search found only a part of the path. Their r²SCAN+rVV10 barriers and other energies differed by a mean 0.018 eV (under 2%), and by at most 0.05 eV but for two reaction energies (0.13 and 0.28 eV), whose searches probably found different products. The other 2 weren't compared.", "In a random 44 steps with a whole barrier, a harder search from another seed moved that by a mean 0.04 eV (3%), and lowered no highest saddle by over 0.05 eV, but in two it found only a barrier 0.3 or 0.5 eV (5 or 48%) higher. Of eight with a partial or stray path, it lowered one by 1.05 eV (75% of those barriers' mean). Of 11 with no barrier, it gave a saddle in one. ", "Energies are electronic ones, extrapolated to no smearing, with no zero-point, thermal or entropy terms and no spin–orbit coupling. They hold for this slab and coverage, and the slab's size wasn't varied for this case.", "A surface that earlier steps prepared may not be in its lowest form. ", "The earlier steps leave the group in a pit, where its neighbours' new atoms can press on it, and its leaving relieves that strain. "], "doubts": ["In this step both of the molecule's halves form new bonds. A step in which one atom is taken and the rest escapes as a radical wasn't searched, and may be easier.", "Some of these results are doubtful; see the notes after them."], "reacting_bonds": {"mechanism_searched": "The reacting Ge atom gains Cl, and the Ge atom from which it parts gains Cl.", "where_the_product's_search_began": "directly", "bonds_to_form": ["Ge49–Cl85", "Ge42–Cl86"], "bonds_to_break": ["Cl85–Cl86", "Ge49–Ge42"]}, "outcome": "No path for this step was found, so the barrier is unknown. The search ended thus: “The search with the potential found no path.” The product is the lowest that a separate search with the potential found, relaxed by DFT.", "values": [{"quantity": "barrier", "definition": "No path was found.", "eV": null}, {"quantity": "reaction energy", "definition": "The energy of the products apart less that of the reactants apart. It's negative where the step releases energy.", "eV": {"r²SCAN+rVV10": -3.69, "HSE06-D3(BJ)": -3.28, "rev-vdW-DF2": -3.16, "RPBE": -4.78}, "agreement": "The slab's 3 methods with dispersion agree on the sign, and span 0.53 eV, or 14% of r²SCAN+rVV10's value. RPBE, without dispersion, has the same sign as r²SCAN+rVV10.", "zero_point_term_to_add_eV": {"r²SCAN+rVV10": 0.03}}], "states": {"about": "All of these are r²SCAN+rVV10's, unless a key names another method. An atom's number is its place in the cell, and a bonded neighbour is any atom within about 1.3 times the sum of the covalent radii, which at a saddle can be a mere contact. A slab's gap and edges are those of the whole thin slab at its k-points, surface states and underside included, so they aren't the material's own. Those points omit Γ, so they can overstate even the slab's gap, and serve only to compare states. Where a molecule has no bound empty level, its LUMO is a state of its box. The dipole is the whole cell's, and is positive where its positive end is on top. Bader's charges are left out where their basins were doubtful, and on a slab with covalent bonds between like atoms, where their signs can mislead. Hirshfeld's are on another scale, and are usually several times smaller. ", "in_order": [{"state": "the surface before the step", "is": "a minimum", "lengths_Å": {"Ge49–Ge42": 2.63}, "bonded_neighbours_Å": {"Ge42": "Ge50 2.49, Ge37 2.53, Ge34 2.57, Ge49 2.63", "Ge49": "Br81 2.35, Br73 2.35, Br83 2.36, Br82 2.84, Br84 2.90, Ge42 2.63"}, "hirshfeld_charges_e": {"Ge42": 0.03, "Ge49": 0.2}, "gap_eV": {"r²SCAN+rVV10": 1.08, "HSE06-D3(BJ)": 1.45}, "band_edges_from_the_vacuum_eV": {"r²SCAN+rVV10": {"highest_filled": -6.27, "lowest_empty": -5.19}, "HSE06-D3(BJ)": {"highest_filled": -6.49, "lowest_empty": -5.04}}, "dipole_e_Å": -1.04}, {"state": "the arriving gas", "is": "a molecule of Cl₂", "lengths_Å": {"Cl85–Cl86": 1.99}, "bonded_neighbours_Å": {"Cl85": "Cl86 1.99", "Cl86": "Cl85 1.99"}, "hirshfeld_charges_e": {"Cl85": 0.0, "Cl86": 0.0}, "homo_lumo_gap_eV": {"r²SCAN+rVV10": 3.5, "HSE06-D3(BJ)": 4.8}}, {"state": "the surface after the step", "is": "a minimum", "lengths_Å": {"Ge42–Cl86": 2.17}, "bonded_neighbours_Å": {"Ge42": "Cl86 2.17, Ge37 2.41, Ge50 2.42, Ge34 2.44", "Cl86": "Ge42 2.17"}, "hirshfeld_charges_e": {"Ge42": 0.08, "Cl86": -0.09}, "gap_eV": {"r²SCAN+rVV10": 1.37, "HSE06-D3(BJ)": 1.74}, "band_edges_from_the_vacuum_eV": {"r²SCAN+rVV10": {"highest_filled": -6.13, "lowest_empty": -4.76}, "HSE06-D3(BJ)": {"highest_filled": -6.38, "lowest_empty": -4.64}}, "dipole_e_Å": -0.94}, {"state": "the leaving gas", "is": "a molecule of GeBr₃Cl", "lengths_Å": {"Ge49–Cl85": 2.13}, "bonded_neighbours_Å": {"Ge49": "Cl85 2.13, Br73 2.27, Br83 2.27, Br81 2.27", "Cl85": "Ge49 2.13"}, "hirshfeld_charges_e": {"Ge49": 0.34, "Cl85": -0.11}, "homo_lumo_gap_eV": {"r²SCAN+rVV10": 4.14, "HSE06-D3(BJ)": 5.04}}]}, "structures": {"about": "Positions in Å of the reacting groups and the atoms that hold them, with the vacuum along +z. The minima and saddles are r²SCAN+rVV10's. The slab is periodic in its plane, so two bonded atoms may be printed a cell apart.", "the surface before the step": "Ge34 5.72 8.40 12.89; Ge37 8.43 5.70 12.65; Ge42 7.21 7.02 14.45; Ge49 6.52 6.42 16.92; Ge50 9.29 8.02 15.41; Br73 6.19 8.74 17.12; Br81 8.58 5.80 17.86; Br82 6.43 3.63 16.34; Br83 5.17 5.78 18.74; Br84 4.07 5.95 15.44", "the surface after the step": "Ge34 5.64 8.49 12.62; Ge37 8.57 5.65 12.38; Ge42 7.35 7.19 13.77; Ge50 9.07 8.02 15.26; Br82 7.10 3.52 17.34; Br84 3.64 5.53 16.06; Cl86 6.59 5.66 15.12"}, "notes_on_the_results": {"doubts": ["The layer is crowded, with a Br of the reacting atom 3.12 Å from another atom's, and the energies include that strain or its relief."]}, "run_times": ["r²SCAN+rVV10 relaxation in VASP, with the learned potential PET-MAD choosing the steps (80 atoms): 640 s on 16 vCPUs (AMD EPYC).", "r²SCAN+rVV10 single point in VASP, after a rough start in RPBE, 16 runs (80 to 86 atoms): 323 to 2,839 s each on 32 vCPUs (AMD EPYC, Intel Xeon).", "search for the lowest product with the learned potential PET-MAD and D3(BJ), 3 runs (82 to 86 atoms): 134 to 221 s each on 16 vCPUs (AMD EPYC, Intel Xeon).", "r²SCAN+rVV10 relaxation in VASP, with the learned potential PET-MAD choosing the steps, 13 runs (80 to 86 atoms): 275 to 1,522 s each on 32 vCPUs (AMD EPYC, Intel Xeon).", "r²SCAN+rVV10 relaxation of a molecule in VASP, with the learned potential PET-MAD choosing the steps, 4 runs (2 to 5 atoms): 92 to 226 s each on 8 vCPUs (AMD EPYC).", "r²SCAN+rVV10 single point of a molecule in VASP, after a rough start in RPBE, 4 runs (2 to 5 atoms): 111 to 199 s each on 8 vCPUs (AMD EPYC).", "relaxations with the learned potential PET-MAD and D3(BJ) (84 atoms): 308 s on 8 vCPUs (AMD EPYC).", "search for the step's paths with the learned potential PET-MAD and D3(BJ), 2 runs (86 atoms): 3,524 to 4,584 s each on 16 vCPUs (AMD EPYC, Intel Xeon).", "starts for a second search with the learned potential PET-MAD and D3(BJ), 2 runs (86 atoms): 236 to 279 s each on 8 vCPUs (AMD EPYC).", "searches for saddles and their ends with a learned potential, and not DFT, 2 runs (86 atoms): 187 to 280 s each on one shared H100.", "first guesses at the step's saddles with the learned potential PET-MAD and D3(BJ) (86 atoms): 172 s on 16 vCPUs (Intel Xeon).", "relaxations with a learned potential, and not DFT (81 atoms): 9 s on one shared H100.", "checks of the proposed structures with the learned potential PET-MAD and D3(BJ) (86 atoms): 56 s on 8 vCPUs (AMD EPYC).", "rev-vdW-DF2 single point of a molecule in VASP, after a rough start in RPBE, 2 runs (2 to 5 atoms): 137 to 1,074 s each on 8 vCPUs (AMD EPYC).", "RPBE single point of a molecule in VASP, after a rough start in RPBE, 2 runs (2 to 5 atoms): 50 to 274 s each on 8 vCPUs (AMD EPYC).", "HSE06-D3(BJ) single point of a molecule in VASP, after a rough start in RPBE, 2 runs (2 to 5 atoms): 31 to 48 s each on 8 vCPUs (AMD EPYC).", "rev-vdW-DF2 single point in VASP, after a rough start in RPBE, 4 runs (81 to 86 atoms): 703 to 2,358 s each on 16 vCPUs (AMD EPYC, Intel Xeon).", "RPBE single point in VASP, after a rough start in RPBE, 4 runs (81 to 86 atoms): 560 to 910 s each on 16 vCPUs (AMD EPYC, Intel Xeon).", "HSE06-D3(BJ) single point in VASP, after a rough start in RPBE, 4 runs (81 to 86 atoms): 690 to 4,996 s each on 32 vCPUs (AMD EPYC, Intel Xeon).", "r²SCAN+rVV10 force constants by finite differences in VASP, 4 runs (81 to 86 atoms): 3,713 to 9,633 s each on 32 vCPUs (AMD EPYC, Intel Xeon).", "r²SCAN+rVV10 force constants by finite differences in VASP, 2 runs (2 to 5 atoms): 271 to 1,120 s each on 8 vCPUs (AMD EPYC, Intel Xeon).", "r²SCAN+rVV10 search for saddles and their ends in VASP, with the learned potential PET-MAD choosing the steps (86 atoms): 13,287 s on 32 vCPUs (AMD EPYC).", "search for open lines to the bond with the learned potential PET-MAD and D3(BJ) (86 atoms): 297 s on 16 vCPUs (AMD EPYC)."]}